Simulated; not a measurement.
{"formula": "SrSiN2", "space_group": "Cmce", "property": "band gap under pressure", "method": {"name": "r²SCAN, from cells of slightly less and more volume with the shape and atoms relaxed, at 0 K", "program": "dft", "known_error": "In our tests of r²SCAN on nine mostly stiff crystals without moments, the gap's dE/d ln V was on average 1.0 eV from the measured one and its dE/dP 7 meV per GPa, though a soft crystal's error per GPa can be many times that."}, "notes": ["The remaining notes are on the crystal's structure and ground state.", "A measured crystal that otherwise matches it is reported with a distortion to a lower symmetry, which the calculated one lacks.", "The gap in r²SCAN is typically 20 to 30% too narrow, by our tests."], "caution": "Some of these results are doubtful; see the notes after them.", "values": {"gap_slope_with_pressure_meV_per_GPa": null, "gap_slope_with_log_volume_eV": null, "least_direct_gap_slope_with_log_volume_eV": null, "hydrostatic_bulk_modulus_GPa": 114}, "structure": {"cell": {"a": 5.497, "b": 11.045, "c": 7.234}, "sites": [["Sr", "8f", 0, 0.1694, 0.0677], ["Si", "8f", 0, 0.0549, 0.6412], ["N", "8e", 0.25, 0.387, 0.25], ["N", "8f", 0, 0.102, 0.4071]], "relaxed_in": "r²SCAN", "starting_structure": "a calculated one from the Open Quantum Materials Database"}, "ground_state": {"method": "r²SCAN", "program": "dft", "energy_above_hull_meV_per_atom": 0, "band_gap_eV": 3.15, "magnetic_order": "none"}, "notes_on_the_results": {"notes": ["With 2% less and more volume (steps of 0.02 in ln V), and the shape and atoms relaxed, the pressure changes by +2.38 and −2.17 GPa, which is a bulk modulus of 114 GPa. Each 1% of volume changes a by 0.26%, b by 0.49% and c by 0.25%.", "The r²SCAN gap changes by +66 meV when squeezed and by −93 meV when stretched. Those make no single slope. The squeezed side alone gives a dE/d ln V of −3.28 eV and the stretched side −4.65, and neither counts as a result.", "The least direct gap changes by −3 meV when squeezed and by −37 meV when stretched. Those make no single slope. The squeezed side alone gives a dE/d ln V of 0.17 eV and the stretched side −1.84, and neither counts as a result.", "In this method a strain lowers the structure's energy, so it is mechanically unstable, and these results are for it with its symmetry kept."]}, "run_times": {"this_property": ["r²SCAN relaxation in a fixed cell, 6 runs (16 atoms, 192 k-points): from 5 s (1 step) to 36 s (5 steps) on 16 vCPUs, summing to 97 s.", "r²SCAN single point with band energies, 3 runs (16 atoms, bands at 37 k-points): from 18 s to 20 s (both of those: 48 k-points) on 4 vCPUs (Intel Xeon), summing to 57 s.", "Together these used 30 vCPU-minutes."]}}